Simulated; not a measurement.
{"formula": "AgF2", "space_group": "Cmce", "property": "electric field gradients and quadrupole couplings", "method": {"name": "r²SCAN", "program": "dft", "known_error": "In our tests on 74 crystals, none a known magnet or with a U, 83 quadrupole couplings lay typically 10% from the measured ones, but small ones can be far off, and in four salts with nearly degenerate d orbitals Fe's Mössbauer splittings were mostly 1.6 to 3 times too large."}, "notes": ["The gradients are for atoms at rest. Vzz is the tensor's principal value of largest size.", "The gradients are those of the magnetic state, whose order, uneven filling of the orbitals or slight distortion can give a site a gradient or an asymmetry that the structure's symmetry forbids. Where it makes a site's atoms differ, the largest is given.", "The remaining notes are on the crystal's structure and ground state.", "r²SCAN can choose the wrong magnetic order, or give one to a crystal that really has none."], "caution": "The crystal's structure or ground state is in some doubt; see the notes after the results.", "structure": {"cell": {"a": 5.654, "b": 5.721, "c": 5.174}, "sites": [["Ag", "4a", 0, 0, 0], ["F", "8e", 0.25, 0.1473, 0.25]], "relaxed_in": "r²SCAN", "starting_structure": "a calculated one from the Materials Project"}, "values": {"sites": {"Ag": {"Vzz_1e21_V_per_m2": -11.9, "asymmetry": 0.11, "Vzz_axis": "at 87° to its shortest bond (to F)"}, "F": {"Vzz_1e21_V_per_m2": 14.5, "asymmetry": 0.37}}}, "ground_state": {"method": "r²SCAN", "program": "dft", "energy_above_hull_meV_per_atom": 0, "magnetic_order": "antiferromagnetic"}, "notes_on_the_results": {"notes": ["Among the atoms of Ag, Vzz lies along 2 different directions.", "By Löwdin's projections, Ag's d orbitals hold 9.36 electrons, and dxy + dx²−y² − (dxz + dyz)/2 − dz² is −0.54, with z along the axis of Vzz. These counts move charge from anions to cations, so they compare only between sites with like neighbours, and to about 0.03 electron. A positive imbalance makes Vzz more positive, but uneven p orbitals, which aren't counted, often outweigh it.", "The remaining notes are on the crystal's structure and ground state.", "The crystal's relaxation began in space group P2_1/c with 6 atoms in the primitive cell, and ended within 0.03 Å of the higher symmetry of space group Cmce.", "Without a U, the gap in r²SCAN of a compound with moments on an open d shell can be several times too narrow."]}, "run_times": {"this_property": ["r²SCAN single point with electric field gradients (6 atoms, 450 k-points, spin-polarised): 21 s on 16 vCPUs (AMD EPYC).", "r²SCAN single point (6 atoms, 450 k-points, spin-polarised): 26 s on 16 vCPUs (AMD EPYC).", "Together these used 13 vCPU-minutes."]}}